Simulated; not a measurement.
{"formula": "Tl2Te3", "space_group": "Cc", "property": "relaxed structure and ground state", "method": {"name": "vdW-DF-cx", "program": "VASP 6.6.1", "in_general": "The crystal is relaxed with density functional theory in VASP, a plane-wave PAW code, using vdW-DF-cx, a nonlocal van der Waals functional, with spin. DFT starts from a learned potential's guess (PET-MAD or PET-OMat) where that lies near the starting structure, and from the starting structure too where the guess goes far. A few collinear magnetic orders are tried wherever a moment survives, and the relaxation keeps the starting symmetry unless such an order lowers it. All this is at 0 K, for perfectly ordered crystals, without zero-point energy, spin–orbit coupling or a Hubbard U. VASP gives the energies, forces and stresses, and our own optimiser moves the atoms and the cell, with the stress corrected for the finite cutoff.", "caveats": ["Spin–orbit coupling, which is left out, may narrow or close this gap. In our tests on 202 insulators with thallium, pooled over methods from PBE and r²SCAN to hybrids and G₀W₀, it took 0.15 eV off the gap in the median, and up to 1.0."]}, "values": {"volume_Å3_per_atom": 33.65, "density_g_per_cm3": 7.81, "formation_energy_eV_per_atom": -0.125, "band_gap_eV": 0.21, "least_direct_gap_eV": 0.58, "magnetic_order": "none"}, "structure": {"cell": {"a": 11.857, "b": 6.627, "c": 10.213, "beta": 123.02}, "sites": [["Tl", "4a", 0, 0.0207, 0], ["Tl", "4a", 0.0747, 0.415, 0.7353], ["Te", "4a", 0.2598, 0.2263, 0.5128], ["Te", "4a", 0.2827, 0.3503, 0.1344], ["Te", "4a", 0.3298, 0.0505, 0.8076]], "relaxed_in": "vdW-DF-cx", "starting_structure": "a calculated one from the Materials Project", "before_relaxation": {"space_group": "Cc", "cell": {"a": 12.097, "b": 6.817, "c": 10.457, "beta": 122.33}, "sites": [["Tl", "4a", 0, 0.005, 0], ["Tl", "4a", 0.0784, 0.4161, 0.7489], ["Te", "4a", 0.2714, 0.2302, 0.5261], ["Te", "4a", 0.2907, 0.3603, 0.1401], ["Te", "4a", 0.3293, 0.0441, 0.7971]]}}, "notes_on_the_results": {"notes": ["Relaxed Tl₂Te₃: space group Cc, 10 atoms in the primitive cell, 33.65 Å³ per atom, 7.81 g/cm³", "Neighbours: Tl1 has 7 Te at 3.29 to 3.70 Å and 1 Tl at 3.55 Å [1 more Te at 3.99 Å]. Tl2 has 8 Te at 3.42 to 3.76 Å and 1 Tl at 3.55 Å [1 more Te at 4.12 Å]. Te1 has 3 Te (1 at 2.90, 1 at 3.02 and 1 at 3.22 Å) and 4 Tl at 3.37 to 3.76 Å. Te2 has 2 Te at 3.02 and 3.07 Å and 6 Tl at 3.29 to 3.70 Å. Te3 has 3 Te (1 at 2.90, 1 at 3.07 and 1 at 3.22 Å) and 5 Tl at 3.46 to 3.71 Å.", "DFT ends in this structure from the starting structure. From a learned potential's guess it ends instead in another form, with space group Immm and 33.12 Å³ per atom, which is 34 meV per atom lower.", "Written out, that form is {\"group\": \"Immm\", \"cell\": {\"a\": 4.295, \"b\": 8.213, \"c\": 9.389}, \"sites\": [[\"Tl\", \"4i\", 0, 0, 0.2942], [\"Te\", \"2b\", 0, 0.5, 0.5], [\"Te\", \"4g\", 0, 0.2648, 0]]}", "Neighbours in that form: Tl has 8 Te (4 at 3.48, 2 at 3.50 and 2 at 3.52 Å). Te1 has 4 Te at 3.06 Å and 4 Tl at 3.50 Å. Te2 has 2 Te at 3.06 Å (89° apart) and 6 Tl (4 at 3.48 and 2 at 3.52 Å). The shortest Tl–Tl distance is 3.87 Å.", "What follows is of the first structure, and not of that form.", "Formation energy: −0.125 eV per atom, from hcp Tl (space group P6_3/mmc) and trigonal Te (space group P3_121).", "Magnetism: no moments survive from a start with parallel spins.", "Band gap (vdW-DF-cx): 0.21 eV, indirect, from a point near k = (0.41, 0, −0.59) to a point near k = (0, 0.43, 0). The least direct gap is 0.58 eV, at a point near k = (0.17, 0.54, −0.03). Spin–orbit coupling, which is left out, may narrow or close this gap. In our tests on 202 insulators with thallium, pooled over methods from PBE and r²SCAN to hybrids and G₀W₀, it took 0.15 eV off the gap in the median, and up to 1.0. Here k is in the reciprocal axes of the conventional cell."]}, "run_times": {"this_calculation": ["VASP, vdW-DF-cx single point, 2 runs (10 atoms, spin-polarised, light settings): 52 s (15 k-points) and 55 s (12 k-points) on 16 vCPUs.", "The learned potential PET-OMat, finite-difference Hessian to precondition DFT's relaxation, 7 runs (10 atoms): 8 to 9 s each on 4 vCPUs (Intel Xeon), summing to 60 s.", "VASP, vdW-DF-cx relaxation, 7 runs (10 atoms): from 2.7 min (60 k-points, 3 steps) to 16 min (36 k-points, 17 steps) on 16 vCPUs, summing to 61 min.", "VASP, vdW-DF-cx single point with band energies (10 atoms, 60 k-points, bands at 290 k-points): 5.8 min on 16 vCPUs (Intel Xeon).", "Together these used 18 vCPU-hours."]}}